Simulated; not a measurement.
{"formula": "Ba3Pd4Si4", "space_group": "Immm", "property": "plasma frequency and Fermi velocity", "method": {"name": "r²SCAN", "program": "The DFT code and BoltzTraP2 26.3.1", "known_error": "In our tests on 28 metals, its plasma frequencies missed the measured ones by 13% in the median and were mostly too high, most of all in the magnets Fe and FeSn, at 1.7 and 2.6 times the measured."}, "notes": ["BoltzTraP2 interpolated the bands from 1013 irreducible k-points. The sums over the Fermi surface are at 300 K, without spin–orbit coupling. The plasma frequency is Drude's, unscreened. All electrons are taken to have one mean free path λ, which isn't calculated. Correlations that make electrons heavier are left out."], "values": {"plasma_frequency_eV": 3.36, "rms_fermi_velocity_1e5_m_per_s": 4.35, "resistivity_times_mean_free_path_1e-16_ohm_m2": 20.2, "lowest_plasma_frequency_eV": 2.47, "highest_plasma_frequency_eV": 4.07, "resistivity_times_mean_free_path_along_best_axis_1e-16_ohm_m2": 14.1, "resistivity_times_mean_free_path_along_worst_axis_1e-16_ohm_m2": 37.6}, "structure": {"cell": {"a": 4.379, "b": 4.651, "c": 24.684}, "sites": [["Ba", "2a", 0, 0, 0], ["Ba", "4j", 0.5, 0, 0.1456], ["Pd", "4i", 0, 0, 0.2479], ["Pd", "4j", 0.5, 0, 0.398], ["Si", "4i", 0, 0, 0.4525], ["Si", "4j", 0.5, 0, 0.2942]], "relaxed_in": "r²SCAN", "starting_structure": "a calculated one from the Alexandria database"}, "ground_state": {"method": "r²SCAN", "program": "dft", "energy_above_hull_meV_per_atom": 107, "magnetic_order": "none"}, "notes_on_the_results": {"notes": ["The plasma frequency is 4.07 eV along a, 3.36 along b and 2.47 along c, with a root mean square of 3.36. On their own k-mesh, these sums have 0.52 states per eV and atom at the Fermi level.", "The resistivity times λ is 14.1 × 10⁻¹⁶ Ω m² along a, 19.6 along b and 37.6 along c, with a harmonic mean of 20.2."]}, "run_times": {"this_property": ["r²SCAN single point with band energies, 7 runs (11 atoms, 200 k-points): from 12 s (bands at 157 k-points) to 45 s (bands at 1,013 k-points) on 16 vCPUs, summing to 2.8 min.", "BoltzTraP2, band interpolation and Boltzmann transport, 4 runs (11 atoms, 8 bands): from 3 s (398 irreducible k-points) to 9 s (1,013 irreducible k-points) on 4 vCPUs (AMD EPYC), summing to 20 s.", "Together these used 46 vCPU-minutes."]}}